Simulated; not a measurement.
{"formula": "Ba2AcPaAs4", "space_group": "P2/m", "property": "electric field gradients and quadrupole couplings", "method": {"name": "r²SCAN+rVV10", "program": "dft", "known_error": "In our tests on 74 crystals, 83 quadrupole couplings of various elements lay typically 10% from the measured ones, and within 25% four times in five, though small ones can be far off."}, "notes": ["The gradients are for atoms at rest. Vzz is the tensor's principal value of largest size. A coupling is the size of eQVzz/h, for the isotope's tabulated quadrupole moment Q (Stone, IAEA, INDC(NDS)-0833, 2021). A site's number counts its element's sites in the structure's order.", "Spin–orbit coupling is left out, which can move the gradients at and beside Pa. In our tests it moved some heavy elements' by next to nothing, and Bi's in Bi₂Se₃ by over half.", "We haven't compared a gradient at Ac with measurement, so the known error doesn't cover it.", "The remaining notes are on the crystal's structure and ground state.", "Few compounds of Pa have been made, so a missing competing phase is likelier than usual.", "The ground state's two gaps alone don't show whether spin–orbit coupling has inverted the bands."], "caution": "Some of these results are doubtful; see the notes after them.", "structure": {"cell": {"a": 7.715, "b": 4.45, "c": 7.921, "beta": 108.87}, "sites": [["Ba", "1a", 0, 0, 0], ["Ba", "1e", 0.5, 0.5, 0], ["Ac", "1f", 0, 0.5, 0.5], ["Pa", "1g", 0.5, 0, 0.5], ["As", "2m", 0.2668, 0, 0.716], ["As", "2n", 0.2853, 0.5, 0.2923]], "relaxed_in": "r²SCAN+rVV10", "starting_structure": "a calculated one from the Alexandria database"}, "values": {"sites": {"Ba1": {"Vzz_1e21_V_per_m2": -4.62, "asymmetry": 0.55, "isotope": "137Ba", "quadrupole_coupling_size_MHz": 26.4, "highest_NQR_line_MHz": 13.8}, "Ba2": {"Vzz_1e21_V_per_m2": -6.6, "asymmetry": 0.57, "isotope": "137Ba", "quadrupole_coupling_size_MHz": 37.7, "highest_NQR_line_MHz": 19.8}, "Ac": {"Vzz_1e21_V_per_m2": 12.1, "asymmetry": 0.68}, "Pa": {"Vzz_1e21_V_per_m2": null}, "As1": {"Vzz_1e21_V_per_m2": -1.4, "asymmetry": 0.9, "Vzz_axis": "along b", "isotope": "75As", "quadrupole_coupling_size_MHz": 10.5, "highest_NQR_line_MHz": 5.92}, "As2": {"Vzz_1e21_V_per_m2": -2.23, "asymmetry": 0.83, "Vzz_axis": "along its bonds to Ac and Ba", "isotope": "75As", "quadrupole_coupling_size_MHz": 16.8, "highest_NQR_line_MHz": 9.33}}}, "ground_state": {"method": "r²SCAN+rVV10", "program": "dft", "energy_above_hull_meV_per_atom": 18, "magnetic_order": "none"}, "notes_on_the_results": {"notes": ["In 10²¹ V/m², Vzz comes out as +15.5 (asymmetry 0.78) at Pa. That isn't given as a value, since the f shell may be partly filled, and this calculation can't be relied on for which of its orbitals are filled.", "By Löwdin's projections, As1's p orbital along the axis of Vzz holds 1.29 electrons, and the two across it 1.27 each on average; As2's p orbital along the axis of Vzz holds 1.29 electrons, and the two across it 1.26 each on average. These counts move charge from anions to cations, so they compare only between sites with like neighbours, and to about 0.03 electron. In our tests an imbalance of under 0.2 electron followed the gradient poorly.", "Where the asymmetry is near 1, Vzz's sign and axis say little.", "The remaining notes are on the crystal's structure and ground state.", "In r²SCAN+rVV10, a gap as narrow as this crystal's is often half the real one, or less."]}, "run_times": {"this_property": ["r²SCAN+rVV10 single point with electric field gradients (8 atoms, 144 k-points): 44 s on 4 vCPUs (Intel Xeon).", "r²SCAN+rVV10 single point (8 atoms, 144 k-points): 43 s on 4 vCPUs (Intel Xeon).", "Together these used 5.8 vCPU-minutes."]}}